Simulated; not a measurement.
{"formula": "MgFeP4O12", "space_group": "C2/c", "property": "electronic permittivity and Born charges", "method": {"name": "HSE06 perturbation theory, with the ions held, on the structure from r²SCAN+U (U = 2.5 eV on Fe), in its magnetic order", "program": "dft", "known_error": "In our tests of HSE06 on 15 magnetic insulators, beside four in which it gave no value or didn't finish, the electronic permittivity was typically 6% from the measured one, and no crystal's mean error was much over 10%, except in two compounds of Eu, whose values were 20 and 51% too high."}, "notes": ["The indices and the reflectance, at normal incidence, hold well below the gap and above the vibrations, and the polarisability is by Clausius and Mossotti's relation. A single permittivity is a mean over directions, and the single index and the reflectance follow from the mean electronic permittivity. The principal indices are listed lowest first, and the birefringence is their spread.", "Tensors have x along a and y in the plane of a and b, and a Born tensor is that of the atom at its site's listed position, with a row for each direction of the field. An element's sites are numbered in the structure's order.", "The structure's stability wasn't tested in HSE06.", "The remaining notes are on the crystal's structure and ground state.", "In our tests on oxides, the gap in r²SCAN with a U missed measured ones by 0.5 eV on average, and was about as often too wide as too narrow.", "r²SCAN+U can choose the wrong magnetic order, or give one to a crystal that really has none."], "structure": {"cell": {"a": 11.86, "b": 8.301, "c": 10.035, "beta": 119.12}, "sites": [["Mg", "4e", 0, 0.5497, 0.25], ["Fe", "4c", 0.25, 0.25, 0], ["P", "8f", 0.01, 0.2392, 0.4784], ["P", "8f", 0.1965, 0.009, 0.6957], ["O", "8f", 0.0316, 0.379, 0.4044], ["O", "8f", 0.0436, 0.2638, 0.9143], ["O", "8f", 0.0787, 0.1113, 0.1501], ["O", "8f", 0.1428, 0.1426, 0.5647], ["O", "8f", 0.198, 0.4241, 0.8185], ["O", "8f", 0.2284, 0.0788, 0.8452]], "relaxed_in": "r²SCAN+U (U = 2.5 eV on Fe)", "starting_structure": "a calculated one from the Materials Project"}, "values": {"electronic_permittivity": 2.54, "refractive_index": 1.59, "principal_refractive_indices": [1.584, 1.597, 1.602], "birefringence": 0.018, "reflectance_below_the_gap": 0.052, "electronic_polarisability_Å3_per_formula_unit": 17.5, "electronic_permittivity_tensor": [[2.51, 0, 0.01], [0, 2.57, 0], [0.01, 0, 2.55]], "born_charges_e": [{"site": "Mg", "mean": 2.42, "tensor": [[2.41, 0, -0.13], [0, 2.44, 0], [0.05, 0, 2.41]]}, {"site": "Fe", "mean": 2.41, "tensor": [[2.26, -0.03, -0.25], [-0.12, 2.37, 0.19], [-0.34, 0.6, 2.61]]}, {"site": "P1", "mean": 3.56, "tensor": [[3.47, 0.21, 0.13], [-0.31, 3.82, 0.19], [0.34, -0.21, 3.4]]}, {"site": "P2", "mean": 3.64, "tensor": [[3.41, -0.57, 0.41], [-0.03, 3.74, 0.29], [0.23, 0.33, 3.76]]}, {"site": "O1", "mean": -1.47, "tensor": [[-1.22, -0.39, 0.28], [-0.32, -1.82, 0.47], [0.17, 0.47, -1.36]]}, {"site": "O2", "mean": -1.57, "tensor": [[-1.99, -0.06, 0.27], [-0.33, -1.25, 0.33], [0.25, 0.15, -1.47]]}, {"site": "O3", "mean": -1.7, "tensor": [[-1.52, 0.7, -0.55], [0.79, -2.04, 0.84], [-0.59, 0.83, -1.55]]}, {"site": "O4", "mean": -1.67, "tensor": [[-1.4, 0.65, -0.61], [0.51, -1.84, 0.81], [-0.56, 0.86, -1.78]]}, {"site": "O5", "mean": -1.62, "tensor": [[-2.01, -0.57, 0.09], [-0.44, -1.51, 0.35], [-0.04, 0.24, -1.33]]}, {"site": "O6", "mean": -1.58, "tensor": [[-1.07, 0.21, 0.16], [0.25, -1.5, -0.74], [0.34, -0.82, -2.18]]}]}, "ground_state": {"method": "r²SCAN+U", "program": "dft", "energy_above_hull_meV_per_atom": 0, "magnetic_order": "antiferromagnetic"}, "run_times": {"this_property": ["HSE06 single point (36 atoms, 9 k-points, spin-polarised): 5.5 min on 16 vCPUs (AMD EPYC).", "HSE06 DFPT permittivity and Born charges with their ground state (36 atoms, 9 k-points, further k-points of its own for the field's response, spin-polarised): 7.9 min on 32 vCPUs (AMD EPYC).", "Together these used 5.7 vCPU-hours."]}}